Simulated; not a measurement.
{"formula": "CoAuSb2", "space_group": "P-3m1", "property": "plasma frequency and Fermi velocity", "method": {"name": "r²SCAN", "program": "The DFT code and BoltzTraP2 26.3.1", "known_error": "In our tests on 28 metals, its plasma frequencies missed the measured ones by 13% in the median and were mostly too high, most of all in the magnets Fe and FeSn, at 1.7 and 2.6 times the measured."}, "notes": ["BoltzTraP2 interpolated the bands from 724 irreducible k-points. The sums over the Fermi surface are at 300 K, without spin–orbit coupling. The plasma frequency is Drude's, unscreened. All electrons are taken to have one mean free path λ, which isn't calculated. Correlations that make electrons heavier are left out.", "These are the figures of the magnetic order that is given, and can change much with that order.", "The remaining notes are on the crystal's structure and ground state.", "r²SCAN puts the magnetic metals Cr, Fe and Co too low in energy beside many of their compounds, so one that has been made can seem unstable, most of all where that element is among its competing phases.", "r²SCAN can give a metal moments that are too large, or that the real one lacks, and can choose the wrong order."], "caution": "The crystal's structure or ground state is in some doubt; see the notes after the results.", "structure": {"cell": {"a": 4.12, "c": 5.422}, "sites": [["Co", "1a", 0, 0, 0], ["Au", "1b", 0, 0, 0.5], ["Sb", "2d", "1/3", "2/3", 0.1985]], "relaxed_in": "r²SCAN", "starting_structure": "a calculated one, made by putting other elements into a structure from the Materials Project or the Crystallography Open Database and relaxing it with the learned potential PET-OMat"}, "values": {"plasma_frequency_eV": 5.34, "rms_fermi_velocity_1e5_m_per_s": 6.59, "resistivity_times_mean_free_path_1e-16_ohm_m2": 12.0, "lowest_plasma_frequency_eV": 4.12, "highest_plasma_frequency_eV": 5.86, "resistivity_times_mean_free_path_along_best_axis_1e-16_ohm_m2": 9.99, "resistivity_times_mean_free_path_along_worst_axis_1e-16_ohm_m2": 20.0, "spin_polarisation_of_current_percent": 17}, "ground_state": {"method": "r²SCAN", "program": "dft", "energy_above_hull_meV_per_atom": 89, "magnetic_order": "ferromagnetic", "kind_of_order_is_decided_in_this_method": false}, "notes_on_the_results": {"notes": ["The plasma frequency is 5.86 eV in the ab plane and 4.12 along c, with a root mean square of 5.34.", "The resistivity times λ is 9.99 × 10⁻¹⁶ Ω m² in the ab plane and 20.0 along c, with a harmonic mean of 12.0.", "The mean plasma frequency is 4.09 eV for the majority spin and 3.44 eV for the minority spin, which add in squares. In these sums the two spins have 0.22 and 0.28 states per eV and atom, with root-mean-square velocities of 7.62 and 5.67 × 10⁵ m/s. With one relaxation time, the current's spin polarisation is 17%, in favour of the majority spin.", "The remaining notes are on the crystal's structure and ground state.", "The magnetic order is undecided, since the lowest states are too close to rank with confidence."]}, "run_times": {"this_property": ["r²SCAN single point with band energies, 5 runs (4 atoms, 3,600 k-points, spin-polarised): from 12 s (bands at 320 k-points) to 25 s (bands at 290 k-points) on 16 vCPUs, summing to 83 s.", "BoltzTraP2, band interpolation and Boltzmann transport, 3 runs (4 atoms, 8 bands): from 17 s (101 irreducible k-points) to 27 s (724 irreducible k-points) on 4 vCPUs (AMD EPYC), summing to 64 s.", "Together these used 26 vCPU-minutes."]}}